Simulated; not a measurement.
{"material": "amorphous SiO₂/largely crystalline HfO₂ with an oxide layer of 75% Ce and 25% Ta", "family": "dipole layers between amorphous silica and largely crystalline hafnia", "design": {"dopant": "Ce", "codopant": "Ta", "share": 25}, "added_cations_1e14_per_cm2": {"Ce": 5.44, "Ta": 1.81}, "method": "Learned potentials made this structure. NEP89 quenched the two films, and PET-MAD relaxed them, and then, with every mass set to 25 u, melted the middle of the stack at 5000 K, held it at 3200 K for 4.5 ps, cooled it to 1400 K in 9 ps and then to 100 K, and relaxed it. r²SCAN at 500 eV (PAW, Γ point, dipole correction) then relaxed it for up to 12 steps, towards 0.12 eV/Å. Atoms tagged 0 stayed where the potentials put them, and those tagged 2 moved as one body. The undoped stacks' and crystalline oxides' values were calculated beforehand in the DFT code, with the same PAW files. A threshold shift is the vacuum step of a blank, which is the same stack with a layer of HfO₂, less this stack's.", "check_against_measurements": "This method missed its check: for six elements, differences between mean shifts were 0.32 V off, where 0.25 was allowed and predicting no change gives 0.44. That supports a large change's direction, and not its size. The other quantities are unchecked. No measured shift was compared for Ce.", "limits": "There is no silicon channel, gate metal or fixed charge, and the layer was put at the interface by hand. The potentials have no explicit long-range electrostatics. PET-MAD's energies favour large dipoles more than r²SCAN's do, so it probably exaggerates differences between layers. The slab's free faces can set its gap. The melt's height is fixed by an assumed volume for each oxide, which the added thickness mostly repeats.", "note": "This is one small glass. Its step scatters from glass to glass by 0.6 to 1.2 V, depending on the layer, so only the mean of many is a prediction. A state's shares are as the DFT code divides it among the atoms, and another division would give other shares.", "zero_of_the_shifts": "The blank only adds HfO₂ to HfO₂, which should shift nothing, yet its vacuum step lies 0.26 ± 0.05 V from that of the stack with no layer, for an unknown cause. So the zero of these shifts is unsure by about that much, and those from the blank were mostly more negative than the measured ones.", "threshold_shift_of_all_cells_V": {"mean": -0.373, "standard_error": 0.055, "cells": 120, "mean_from_the_stack_with_no_layer": -0.098}, "r2SCAN": {"vacuum_step_hafnia_less_silica_eV": -0.816, "slab_gap_eV": 1.184, "highest_filled_state_shares": {"O": 0.95, "Si": 0.0, "Hf": 0.05, "Ce": 0.0, "Ta": 0.0}, "lowest_empty_state_shares": {"O": 0.03, "Si": 0.0, "Hf": 0.0, "Ce": 0.97, "Ta": 0.0}, "threshold_shift_V": -0.134, "largest_force_left_eV_per_angstrom": 0.101, "dopants": {"Ce": {"effective_coordination_number": 4.67, "oxygen_bond_angstrom": 2.158, "share_of_its_oxygens_on_Si": 0.23, "share_of_its_oxygens_on_Hf": 0.81}, "Ta": {"effective_coordination_number": 5.15, "oxygen_bond_angstrom": 1.961, "share_of_its_oxygens_on_Si": 0.09, "share_of_its_oxygens_on_Hf": 0.73}}, "Si_O_Si_bridges": 42, "oxygens_on_one_Si": 12, "O_O_bonds": 0}, "structure_from_the_learned_potentials": {"cell_angstrom": [10.5, 10.5, 29.0], "elements": "O O O O Si O O Si O O O Si O O Si O O Si O O O O O O O O O O Si O Si O Si O O Si O Si O O O O Si O Si O O Si O O Si Si Si O O Si O O O O O Si Si O Si Si O Si Si Si O O O O O O O O O O Hf Hf Hf Hf Hf O Hf O O Hf Hf O O O O O O O O Hf O O O Hf Hf O Hf O O Hf Hf O Hf O O Hf O O O O O O Hf O O Hf Hf Hf O O Hf Hf Hf O Hf O O O O O O O O O Ce O Ta Ce Ce O Ce O Ce Ce O O O O O O O O O O O O O O Ta", "tags": "0100001010110000100011001011011001110111011010101010100011111110001101102121212122212111221212222211221212211112222121111221121121112222111112211111111111111111111111111", "positions_angstrom": [[1.927, 1.31, 7.47], [5.477, 9.602, 11.996], [3.949, 4.829, 5.699], [0.362, 1.265, 5.35], [1.901, 1.433, 5.838], [4.692, 8.739, 5.215], [6.067, 6.968, 11.606], [2.369, 4.428, 5.829], [8.837, 3.635, 13.13], [0.579, 6.617, 7.273], [9.863, 7.616, 9.803], [9.866, 9.465, 18.98], [9.398, 4.539, 7.05], [5.057, 4.369, 7.9], [8.849, 8.543, 5.895], [2.846, 0.21, 5.323], [9.416, 1.345, 11.55], [0.757, 1.27, 8.587], [10.086, 7.746, 5.174], [2.122, 8.178, 5.694], [4.724, 5.416, 14.431], [1.237, 3.534, 14.3], [7.41, 8.107, 5.262], [7.438, 3.297, 8.276], [5.506, 3.417, 10.345], [5.612, 6.641, 6.509], [4.9, 7.781, 9.261], [10.058, 9.279, 11.801], [5.364, 5.053, 6.469], [0.693, 4.035, 11.7], [4.104, 3.096, 11.161], [6.166, 9.104, 7.333], [8.04, 3.655, 6.798], [2.874, 3.735, 10.308], [9.797, 6.578, 12.319], [8.751, 8.5, 9.049], [9.86, 1.13, 7.782], [8.641, 2.016, 12.85], [4.121, 1.495, 11.356], [0.705, 2.638, 9.396], [2.357, 2.89, 5.276], [7.339, 8.052, 9.618], [6.179, 7.042, 9.973], [6.804, 4.389, 5.988], [1.23, 3.903, 10.223], [1.598, 4.3, 7.285], [2.965, 9.724, 11.428], [5.981, 8.136, 6.026], [5.883, 8.143, 14.075], [1.528, 5.65, 5.074], [4.362, 10.447, 11.076], [9.491, 1.085, 6.195], [6.184, 4.089, 9.035], [8.904, 10.156, 5.743], [3.611, 9.394, 7.521], [0.962, 7.053, 5.756], [4.089, 3.68, 12.694], [8.81, 10.029, 9.608], [6.648, 5.574, 9.5], [0.743, 0.191, 9.811], [1.489, 7.594, 11.261], [5.31, 8.033, 12.588], [2.451, 8.415, 12.246], [8.875, 8.168, 7.469], [4.966, 9.235, 8.412], [0.256, 5.11, 7.788], [1.74, 8.589, 13.709], [10.376, 7.694, 11.337], [3.306, 9.262, 5.922], [9.889, 0.018, 10.734], [4.938, 10.376, 9.544], [8.444, 2.309, 5.975], [2.762, 6.559, 23.863], [0.932, 5.738, 18.048], [2.758, 1.31, 23.866], [9.594, 0.099, 20.199], [6.26, 8.999, 23.922], [5.506, 2.03, 17.58], [4.507, 1.35, 21.912], [9.492, 2.81, 16.593], [9.761, 5.188, 22.392], [4.51, 2.603, 23.496], [1.011, 7.852, 23.494], [0.91, 1.401, 19.719], [8.009, 7.852, 23.494], [1.982, 5.803, 13.497], [5.887, 4.158, 18.852], [1.369, 2.866, 18.45], [8.009, 1.352, 21.911], [1.01, 2.602, 23.495], [2.606, 9.187, 17.524], [2.761, 9.0, 23.926], [4.842, 0.558, 14.677], [1.012, 4.073, 22.106], [1.006, 1.351, 21.91], [2.761, 3.751, 23.924], [9.759, 6.556, 23.864], [8.008, 6.602, 21.909], [6.98, 0.198, 16.124], [5.295, 6.723, 15.913], [6.258, 6.559, 23.864], [9.76, 3.748, 23.917], [0.733, 10.238, 18.457], [2.763, 10.438, 22.397], [1.117, 6.71, 19.841], [6.26, 1.31, 23.866], [6.26, 5.188, 22.393], [6.159, 2.703, 20.284], [9.799, 5.466, 20.243], [8.091, 6.765, 19.793], [4.644, 1.319, 19.692], [8.01, 9.325, 22.106], [6.26, 10.439, 22.396], [9.761, 8.996, 23.917], [6.261, 3.75, 23.921], [7.915, 1.812, 19.942], [4.508, 6.6, 21.907], [8.482, 6.065, 17.92], [9.746, 2.652, 19.898], [6.549, 3.032, 15.287], [6.548, 5.434, 20.175], [4.51, 4.073, 22.106], [4.51, 7.85, 23.494], [7.907, 0.807, 18.27], [4.031, 3.255, 19.177], [8.011, 2.603, 23.494], [1.736, 7.087, 15.174], [6.684, 9.611, 18.122], [4.51, 9.323, 22.107], [2.323, 8.089, 19.106], [0.005, 4.931, 13.3], [7.666, 2.072, 16.658], [9.762, 10.438, 22.394], [1.014, 9.324, 22.107], [2.761, 5.188, 22.394], [8.01, 4.075, 22.105], [6.272, 0.187, 20.147], [2.534, 0.477, 16.429], [0.965, 8.572, 16.33], [2.614, 5.38, 15.91], [6.895, 8.245, 19.49], [9.761, 1.306, 23.867], [1.009, 6.599, 21.909], [2.556, 5.347, 20.163], [6.492, 4.304, 13.764], [10.389, 6.185, 15.096], [2.92, 4.264, 14.284], [6.934, 10.306, 14.105], [2.79, 4.543, 18.022], [9.953, 8.053, 19.791], [0.481, 10.457, 14.762], [7.033, 1.786, 12.767], [9.833, 4.171, 18.18], [8.689, 7.404, 16.051], [4.537, 10.223, 17.954], [2.774, 0.633, 20.154], [0.472, 5.102, 9.386], [8.837, 9.091, 17.789], [8.988, 1.14, 14.199], [7.151, 5.9, 15.166], [8.776, 8.982, 14.709], [6.522, 8.068, 16.764], [3.789, 7.568, 12.55], [3.583, 2.972, 15.702], [1.438, 0.849, 13.545], [5.003, 5.413, 17.494], [7.661, 3.382, 18.316], [3.524, 7.868, 16.223], [4.239, 1.286, 16.222]]}, "structure_after_r2SCAN": {"cell_angstrom": [10.5, 10.5, 29.0], "elements": "O O O O Si O O Si O O O Si O O Si O O Si O O O O O O O O O O Si O Si O Si O O Si O Si O O O O Si O Si O O Si O O Si Si Si O O Si O O O O O Si Si O Si Si O Si Si Si O O O O O O O O O O Hf Hf Hf Hf Hf O Hf O O Hf Hf O O O O O O O O Hf O O O Hf Hf O Hf O O Hf Hf O Hf O O Hf O O O O O O Hf O O Hf Hf Hf O O Hf Hf Hf O Hf O O O O O O O O O Ce O Ta Ce Ce O Ce O Ce Ce O O O O O O O O O O O O O O Ta", "tags": "0100001010110000100011001011011001110111011010101010100011111110001101102121212122212111221212222211221212211112222121111221121121112222111112211111111111111111111111111", "positions_angstrom": [[1.927, 1.31, 7.47], [5.542, 9.592, 11.853], [3.949, 4.829, 5.699], [0.362, 1.265, 5.35], [1.901, 1.433, 5.838], [4.692, 8.739, 5.215], [6.186, 6.947, 11.55], [2.369, 4.428, 5.829], [9.024, 3.672, 13.037], [0.579, 6.617, 7.273], [9.818, 7.524, 9.805], [10.238, 9.696, 18.618], [9.398, 4.539, 7.05], [5.057, 4.369, 7.9], [8.849, 8.543, 5.895], [2.846, 0.21, 5.323], [9.593, 1.26, 11.642], [0.757, 1.27, 8.587], [10.086, 7.746, 5.174], [2.122, 8.178, 5.694], [5.004, 5.55, 14.226], [1.537, 3.499, 14.249], [7.41, 8.107, 5.262], [7.438, 3.297, 8.276], [5.593, 3.426, 10.32], [5.612, 6.641, 6.509], [4.898, 7.79, 9.271], [10.179, 9.192, 11.766], [5.364, 5.053, 6.469], [0.864, 4.033, 11.686], [4.175, 3.102, 11.084], [6.166, 9.104, 7.333], [8.04, 3.655, 6.798], [2.954, 3.715, 10.205], [9.92, 6.514, 12.334], [8.78, 8.498, 9.052], [9.86, 1.13, 7.782], [8.812, 2.055, 12.855], [4.158, 1.508, 11.312], [0.71, 2.626, 9.412], [2.357, 2.89, 5.276], [7.326, 8.121, 9.566], [6.217, 7.058, 9.91], [6.804, 4.389, 5.988], [1.308, 3.892, 10.183], [1.598, 4.3, 7.285], [3.02, 9.7, 11.301], [5.981, 8.136, 6.026], [5.961, 8.2, 13.927], [1.528, 5.65, 5.074], [4.402, 10.468, 11.002], [9.491, 1.085, 6.195], [6.211, 4.109, 9.004], [8.904, 10.156, 5.743], [3.611, 9.394, 7.521], [0.962, 7.053, 5.756], [4.252, 3.748, 12.574], [8.896, 10.006, 9.651], [6.696, 5.604, 9.417], [0.818, 0.163, 9.778], [1.559, 7.53, 11.143], [5.378, 8.041, 12.455], [2.527, 8.375, 12.104], [8.875, 8.168, 7.469], [4.966, 9.235, 8.412], [0.256, 5.11, 7.788], [1.884, 8.589, 13.59], [10.446, 7.611, 11.295], [3.306, 9.262, 5.922], [10.015, -0.036, 10.754], [4.974, 10.431, 9.475], [8.444, 2.309, 5.975], [3.186, 6.788, 23.541], [1.374, 6.03, 17.741], [3.182, 1.538, 23.544], [9.979, 0.315, 19.849], [6.684, 9.228, 23.6], [5.816, 2.267, 17.441], [4.931, 1.578, 21.59], [9.907, 3.159, 16.212], [10.185, 5.416, 22.07], [4.934, 2.831, 23.174], [1.435, 8.08, 23.172], [1.32, 1.619, 19.402], [8.433, 8.081, 23.171], [2.17, 5.82, 13.431], [6.34, 4.311, 18.555], [1.789, 3.068, 18.14], [8.433, 1.58, 21.589], [1.434, 2.83, 23.172], [2.959, 9.39, 17.288], [3.185, 9.228, 23.603], [5.044, 0.668, 14.238], [1.436, 4.302, 21.784], [1.43, 1.579, 21.588], [3.184, 3.979, 23.601], [10.183, 6.784, 23.542], [8.431, 6.83, 21.587], [6.863, 0.528, 15.91], [5.564, 6.895, 15.715], [6.682, 6.787, 23.542], [10.184, 3.976, 23.595], [1.095, 10.486, 18.081], [3.186, 10.666, 22.075], [1.5, 6.98, 19.538], [6.684, 1.538, 23.544], [6.684, 5.417, 22.071], [6.643, 2.915, 20.01], [10.212, 5.705, 19.91], [8.476, 6.976, 19.505], [5.049, 1.576, 19.4], [8.434, 9.553, 21.784], [6.684, 10.667, 22.074], [10.185, 9.224, 23.595], [6.685, 3.978, 23.598], [8.354, 1.999, 19.582], [4.932, 6.828, 21.585], [8.808, 6.257, 17.623], [10.164, 2.875, 19.557], [6.872, 3.288, 15.087], [6.979, 5.632, 19.86], [4.934, 4.301, 21.784], [4.934, 8.079, 23.172], [8.347, 1.011, 17.852], [4.46, 3.528, 19.087], [8.434, 2.831, 23.172], [1.978, 7.116, 15.105], [7.033, 9.85, 17.862], [4.934, 9.551, 21.785], [2.709, 8.4, 18.933], [0.256, 4.906, 13.318], [8.127, 2.268, 16.256], [10.186, 10.666, 22.072], [1.438, 9.553, 21.785], [3.184, 5.416, 22.072], [8.434, 4.303, 21.783], [6.701, 0.414, 19.783], [2.989, 0.586, 16.085], [1.26, 8.723, 16.138], [2.983, 5.445, 15.756], [7.297, 8.456, 19.182], [10.184, 1.534, 23.544], [1.433, 6.827, 21.587], [2.954, 5.614, 19.879], [6.746, 4.554, 13.525], [10.641, 6.199, 15.084], [3.198, 4.272, 14.198], [7.047, 10.341, 13.894], [3.223, 4.738, 17.876], [10.339, 8.291, 19.429], [0.763, 10.545, 14.624], [7.235, 1.759, 12.648], [10.246, 4.425, 17.85], [8.95, 7.562, 15.807], [4.893, 10.392, 17.676], [3.173, 0.856, 19.813], [0.507, 5.087, 9.382], [9.195, 9.308, 17.434], [9.082, 1.352, 14.337], [7.434, 6.091, 14.897], [8.917, 9.166, 14.45], [6.808, 8.292, 16.476], [3.878, 7.536, 12.369], [4.036, 3.034, 15.489], [1.442, 0.842, 13.183], [5.381, 5.584, 17.264], [8.097, 3.553, 17.953], [3.789, 7.952, 16.061], [4.759, 1.322, 15.955]]}, "run_times": ["melt and quench of 2 cells with the learned potential PET-MAD, 64 runs (169 atoms): 2,068 to 5,326 s each on 4 vCPUs (AMD EPYC, Intel Xeon).", "r²SCAN relaxation, 127 runs (169 atoms): 461 to 5,617 s each on 16 vCPUs (AMD EPYC, Intel Xeon).", "HSE06 single point, 4 runs (169 atoms): 771 to 1,297 s each on 16 vCPUs (AMD EPYC, Intel Xeon)."]}